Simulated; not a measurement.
{"formula": "Y2CS", "space_group": "R-3m", "property": "effective masses", "method": {"name": "r²SCAN without spin–orbit coupling or phonons, as the bare bands' conductivity masses, averaged over each edge's carriers at 300 K", "program": "The DFT code and BoltzTraP2 26.3.1"}, "notes": ["A carrier's mass is the harmonic mean over directions.", "The distance to the next band is the least at one k-point, among the states within 0.1 eV of the edge.", "Spin–orbit coupling splits a degenerate valence top, and can make the holes' density-of-states mass lighter.", "Coordinates of k are in the reciprocal axes of the conventional cell."], "caution": "Some of these results are doubtful; see the notes after them.", "values": {"electron_mass_mₑ": 0.19, "electron_masses_by_direction_mₑ": {"in the ab plane": 0.17, "along c": 0.22}, "electron_density_of_states_mass_mₑ": 0.57, "effective_density_of_conduction_states_at_300_K_per_cm3": 1.1e+19, "conduction_bottom_at": "zone-boundary point k = (0, 0.5, 1)", "distance_to_the_next_conduction_band_eV": 3.85, "hole_mass_mₑ": 0.49, "hole_masses_by_direction_mₑ": {"in the ab plane": 0.49, "along c": 0.51}, "hole_density_of_states_mass_mₑ": 0.84, "effective_density_of_valence_states_at_300_K_per_cm3": 1.9e+19, "valence_top_at": "Γ", "distance_to_the_next_valence_band_eV": 0.0}, "structure": {"cell": {"a": 3.72, "c": 19.074}, "sites": [["Y", "6c", 0, 0, 0.263], ["C", "3a", 0, 0, 0], ["S", "3b", 0, 0, 0.5]], "relaxed_in": "r²SCAN", "starting_structure": "a calculated one from the Alexandria database"}, "ground_state": {"method": "r²SCAN", "program": "dft", "energy_above_hull_meV_per_atom": 0, "magnetic_order": "none"}, "notes_on_the_results": {"notes": ["Two bands meet at the valence top.", "The gap of these bands, 0.12 eV, is well under HSE06's with spin–orbit coupling, 0.41, so a light band's mass is probably too light.", "The remaining notes are on the crystal's structure and ground state.", "In r²SCAN, a gap as narrow as this crystal's is often half the real one, or less."], "on_the_method": {"known_error": "These bands' gap is far from HSE06's, which our tests don't cover, and a light band's mass can then be off by a factor of two or more."}}, "run_times": {"this_property": ["r²SCAN single point with band energies, 5 runs (4 atoms, 338 k-points): from 8 s (bands at 98 k-points) to 15 s (bands at 320 k-points) on 4 vCPUs (AMD EPYC), summing to 57 s.", "BoltzTraP2, band interpolation and Boltzmann transport (4 atoms, 4 bands, 516 irreducible k-points): 7 s on 4 vCPUs (Intel Xeon).", "Together these used 4.3 vCPU-minutes."]}}